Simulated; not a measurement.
{"formula": "La2YNi4Ga2", "space_group": "C2/m", "property": "electric field gradients and quadrupole couplings", "method": {"name": "r²SCAN", "program": "our DFT code", "known_error": "In our tests on 74 crystals, 83 quadrupole couplings of various elements lay typically 10% from the measured ones, and within 25% four times in five, though small ones can be far off."}, "notes": ["The gradients are for atoms at rest. Vzz is the tensor's principal value of largest size. A coupling is the size of eQVzz/h, for the isotope's tabulated quadrupole moment Q (Stone, IAEA, INDC(NDS)-0833, 2021). A site's number counts its element's sites in the structure's order."], "caution": "Some of these results are doubtful; see the notes after them.", "structure": {"cell": {"a": 9.918, "b": 4.183, "c": 8.299, "beta": 98.84}, "sites": [["La", "4i", 0.3771, 0, 0.6231], ["Y", "2a", 0, 0, 0], ["Ni", "4i", 0.0837, 0, 0.6461], ["Ni", "4i", 0.2627, 0, 0.9145], ["Ga", "4i", 0.3209, 0, 0.2055]], "relaxed_in": "r²SCAN", "starting_structure": "a calculated one from the Open Quantum Materials Database"}, "values": {"sites": {"La": {"Vzz_1e21_V_per_m2": 7.42, "asymmetry": 0.21, "isotope": "139La", "quadrupole_coupling_size_MHz": 37.0, "highest_NQR_line_MHz": 7.88}, "Y": {"Vzz_1e21_V_per_m2": -7.66, "asymmetry": 0.43}, "Ni1": {"Vzz_1e21_V_per_m2": 6.56, "asymmetry": 0.56, "isotope": "61Ni", "quadrupole_coupling_size_MHz": 25.7, "highest_NQR_line_MHz": 13.5}, "Ni2": {"Vzz_1e21_V_per_m2": 5.38, "asymmetry": 0.18, "isotope": "61Ni", "quadrupole_coupling_size_MHz": 21.1, "highest_NQR_line_MHz": 10.6}, "Ga": {"Vzz_1e21_V_per_m2": 9.0, "asymmetry": 0.24, "Vzz_axis": "at 76° to its shortest bond (to Ni)", "isotope": "69Ga", "quadrupole_coupling_size_MHz": 37.2, "highest_NQR_line_MHz": 18.8}}}, "ground_state": {"method": "r²SCAN", "program": "our DFT code", "energy_above_hull_meV_per_atom": 45, "magnetic_order": "none"}, "notes_on_the_results": {"notes": ["By Löwdin's projections, Ga's p orbital along the axis of Vzz holds 0.83 electrons, and the two across it 0.92 each on average. These counts move charge from anions to cations, so they compare only between sites with like neighbours, and to about 0.03 electron. In our tests an imbalance of under 0.2 electron followed the gradient poorly.", "The gradient at Ni1 and Ni2 is less sure than the known error says. In our repeats of gradients over 0.3 × 10²¹ V/m² that passed our other checks, our DFT code's and VASP's sizes differed by over a quarter at 17 of 48 sites of Ni and 12 of 44 of Ir, against 4% of all others.", "At La, Y, Ni1 and Ni2, a coarser mesh of k-points may change the gradient by up to a quarter, or by 0.04 × 10²¹ V/m² where it is small."]}, "run_times": {"this_property": ["Our DFT code, r²SCAN single point with electric field gradients, 2 runs (9 atoms): 30 s (1,176 k-points) and 64 s (2,400 k-points) on 16 vCPUs (AMD EPYC).", "Our DFT code, r²SCAN single point (9 atoms, 576 k-points): 23 s on 16 vCPUs (AMD EPYC).", "Together these used 31 vCPU-minutes."]}}